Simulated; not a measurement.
{"formula": "Y2IrSi2", "space_group": "P4/mbm", "property": "electric field gradients and quadrupole couplings", "method": {"name": "r²SCAN", "program": "our DFT code", "known_error": "These runs use's own PAW data, which differ from the ground state's."}, "notes": ["The gradients are for atoms at rest. Vzz is the tensor's principal value of largest size. A coupling is the size of eQVzz/h, for the isotope's tabulated quadrupole moment Q (Stone, IAEA, INDC(NDS)-0833, 2021).", "Spin–orbit coupling is left out, which can move the gradients at and beside Ir. In our tests it moved some heavy elements' by next to nothing, and Bi's in Bi₂Se₃ by over half."], "caution": "Some of these results are doubtful; see the notes after them.", "structure": {"cell": {"a": 6.498, "c": 4.475}, "sites": [["Y", "4g", 0.1756, 0.6756, 0], ["Ir", "2b", 0, 0, 0.5], ["Si", "4h", 0.3666, 0.8666, 0.5]], "relaxed_in": "r²SCAN", "starting_structure": "a calculated one from the Open Quantum Materials Database"}, "values": {"sites": {"Y": {"Vzz_1e21_V_per_m2": -1.33, "asymmetry": 0.76}, "Ir": {"Vzz_1e21_V_per_m2": 5.55, "asymmetry": 0.0, "Vzz_axis": "along c", "isotope": "191Ir", "quadrupole_coupling_size_MHz": 110, "highest_NQR_line_MHz": 54.8}, "Si": {"Vzz_1e21_V_per_m2": 2.33, "asymmetry": 0.9}}}, "ground_state": {"method": "r²SCAN", "program": "our DFT code", "energy_above_hull_meV_per_atom": 33, "magnetic_order": "none"}, "repeats": [{"of": "a calculation of field gradients", "report": ["Electric field gradients at Ir, by VASP in r²SCAN, for the crystal at rest. Vzz is the tensor's principal value of largest size, in 10²¹ V/m², and η its asymmetry. C_Q is the size of eQVzz/h, for ¹⁹¹Ir, which has spin 3/2 and Q = +816 mb. Every atom is held where it was in our DFT code's calculation of the field gradients.", "Ir: Vzz = +16.1 along c and η = 0, so ¹⁹¹Ir has C_Q = 317 MHz and its NQR line at 158 MHz.", "Vzz at other sites: Y −1.46, Si −2.19 (with η = 0.98, so of unsure sign).", "Spin–orbit coupling is left out, which can move the gradients at and beside Ir.", "The number of sites follows from the structure, which the repeat holds, so it isn't checked.", "In our repeats of about 150 crystals, VASP's gradients of over 10²¹ V/m² at Os to Hg differed in size from those of our DFT code by a median 19%, and were the larger four times in five."]}], "notes_on_the_results": {"notes": ["By Löwdin's projections in our DFT code, Ir's d orbitals hold 8.06 electrons, and dxy + dx²−y² − (dxz + dyz)/2 − dz² is −0.30, with z along the axis of Vzz. These counts move charge from anions to cations, so they compare only between sites with like neighbours, and to about 0.03 electron. A positive imbalance makes Vzz more positive, but uneven p orbitals, which aren't counted, often outweigh it.", "The gradient at Ir is less sure than the known error says.", "At Y and Si, a coarser mesh of k-points may change the gradient by up to a quarter, or by 0.04 × 10²¹ V/m² where it is small.", "Where the asymmetry is near 1, Vzz's sign and axis say little.", "The remaining notes are on the crystal's structure and ground state.", "Another structure of this formula, one built by analogy with a form of Y₂RhSi₂, in space group C2/m, lies 33 meV per atom below the crystal."]}, "run_times": {"this_property": ["Our DFT code, r²SCAN single point with electric field gradients (10 atoms, 2,106 k-points): 62 s on 4 vCPUs (Intel Xeon).", "Our DFT code, r²SCAN single point with electric field gradients on a coarser k-mesh as a check (10 atoms, 980 k-points): 26 s on 4 vCPUs (Intel Xeon).", "Our DFT code, r²SCAN single point (10 atoms, 448 k-points): 17 s on 4 vCPUs (AMD EPYC).", "Together these used 7.0 vCPU-minutes."]}}